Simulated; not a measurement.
{"formula": "Ba6PtN", "space_group": "P-31m", "property": "Bader charges", "method": {"name": "r²SCAN+rVV10, with Bader's analysis of the density", "program": "our DFT code", "known_error": "In our tests on over 100 crystals, our DFT code's and VASP's mean charges of an element differed by 0.01 e in the median, and by about 0.3 e at most, in perchlorates, where our DFT code's match a calculation with all the electrons."}, "notes": ["A Bader charge is not an oxidation state: in a salt it's usually smaller, and in an alloy it also counts how the atoms share the space.", "Our own script averages the atoms' charges, and gives any maximum of the density on a bond between two like atoms of a non-metal or metalloid to those atoms.", "The values leave out spin–orbit coupling."], "caution": "Some of these results are doubtful; see the notes after them.", "values": {"mean_charges_e": null}, "structure": {"cell": {"a": 7.806, "c": 7.465}, "sites": [["Ba", "6k", 0.2856, 0, 0.278], ["Pt", "1a", 0, 0, 0], ["N", "1b", 0, 0, 0.5]], "relaxed_in": "r²SCAN+rVV10", "starting_structure": "a calculated one from the Alexandria database"}, "ground_state": {"method": "r²SCAN+rVV10", "program": "our DFT code", "energy_above_hull_meV_per_atom": 76, "magnetic_order": "ferromagnetic", "kind_of_order_is_decided_in_this_method": false}, "notes_on_the_results": {"notes": ["A run for this analysis departs from the ground state's: a moment differs by 1.33 μB. So one of the two isn't converged, or they are in different states. For that reason its figures, which follow, don't count as the crystal's values.", "Bader charges, in e, as each element's mean: Ba +0.64, Pt −2.01 and N −1.86.", "The atoms' regions have mean volumes, in Å³, of: Ba 53.6, Pt 52.1 and N 20.5.", "The remaining notes are on the crystal's structure and ground state.", "The magnetic order is undecided, since a rougher run with opposed spins, which are slight within the atomic spheres, ended near or below parallel spins and wasn't followed up. DFT often gives a metal weak moments that the real one lacks, so this one's may not be real."]}, "run_times": {"this_property": ["Our DFT code, r²SCAN+rVV10 single point with Bader charges, 2 runs (8 atoms, 7×7×7 k-mesh, spin-polarised): 2.4 to 3.9 min each on 16 vCPUs (Intel Xeon)."]}}